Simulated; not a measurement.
{"formula": "Eu2VF8", "space_group": "P-1", "property": "lattice thermal conductivity", "of": {"temperature_K": 600}, "method": {"name": "the phonons' Boltzmann equation by relaxation times, with three-phonon and isotope scattering but none by electrons or spins, and wave-like tunnelling between branches, on forces from r²SCAN+U", "program": "The DFT code and phono3py 4.13, with our own scripts for the force constants", "known_error": "In our tests near 300 K, some in PBEsol, crystals that were too anharmonic for this method or had imaginary modes came out at 0.3 to 4 times the measured value."}, "notes": ["The crystal is taken as perfectly ordered, and any mixing of its elements on one kind of site, as in a solid solution, would usually lower the conductivity, and greatly if their masses differ widely.", "The forces are those of the ferromagnetic state that was calculated, at 0 K. Heat that the spins carry is left out, and so is their scattering of phonons. That scattering would lower the lattice's part, above all where the spins are disordered. In r²SCAN+U the crystal has no gap, or one of under 0.1 eV. Heat that electrons carry, which is most of a good metal's, is left out, and so is their scattering of phonons. In our test, InAs, InSb and black phosphorus, whose calculated gaps are under 0.1 eV, came within 13% of their measured conductivities. Cu, TiC and θ-TaN came within 15% of the lattice's part in published calculations that have that scattering, but W was 4 times as high. Al was about 2 to 3.5 times as high as published even without it. TiN, HfN, TaC and NbC, which were checked for their high values, were 4 to 9 times as high as published lattice parts.", "An element's sites are numbered in the order in which the structure lists them.", "The supercells' electrons are smeared by 0.2 eV, which weakens any anomaly that comes from the Fermi surface.", "Wavevectors q are in the reciprocal axes of the conventional cell.", "The remaining notes are on the crystal's structure and ground state.", "The crystal's structure is within 0.1 Å of space group C2/m.", "r²SCAN can make the volume of a compound of divalent Eu 5% too small. It also binds trivalent Eu too weakly, by about 0.6 eV for each Eu atom beyond its usual error, in our test against measurement.", "r²SCAN+U can choose the wrong magnetic order, or give one to a crystal that really has none.", "With a U, an order of the d orbitals can distort a crystal far more than it really does."], "caution": "Some of these results are doubtful; see the notes after them.", "values": {"conductivity_W_per_m_K": null}, "structure": {"cell": {"a": 4.643, "b": 6.088, "c": 6.176, "alpha": 73.84, "beta": 74.59, "gamma": 74.21}, "sites": [["Eu", "2i", 0.3673, 0.328, 0.3321], ["V", "1a", 0, 0, 0], ["F", "2i", 0.1935, 0.5849, 0.5895], ["F", "2i", 0.2371, 0.1227, 0.1203], ["F", "2i", 0.2606, 0.6861, 0.0491], ["F", "2i", 0.2619, 0.0478, 0.6802]], "relaxed_in": "r²SCAN+U (U = 1 eV on V)", "starting_structure": "a guess, made by putting other elements into another crystal's structure, and relaxing or resizing it with learned potentials"}, "ground_state": {"method": "r²SCAN+U", "program": "dft", "energy_above_hull_meV_per_atom": 0, "magnetic_order": "ferromagnetic", "kind_of_order_is_decided_in_this_method": false}, "notes_on_the_results": {"notes": ["Those differ slightly, which adds to the error of any difference between the runs, and can by itself fail a check.", "The conductivity isn't settled, since the fitted force constants give imaginary phonons, among them one of 40i cm⁻¹ at q = (1/2, 0, 0) (in the Brillouin zone of P-1), with 99% of its kinetic energy on F (56% on F2 and 21% on F4). That may be the fit's error or a real instability.", "With the imaginary modes simply left out, phono3py gives 1.3 W/(m K) at 600 K, as a mean over directions, with principal values from 0.93 to 1.6. That is by relaxation times and tunnelling, and without four-phonon scattering. It may be far off, and counts as no value. In our test in DFT, five real crystals with modes of up to 110i cm⁻¹ came out at 0.3 to 1.9 times their measured conductivities.", "Its harmonic spectrum, by frozen waves, leaves it unsettled whether any mode is imaginary. The lowest came out at 42i cm⁻¹ at q = (1/2, 0, 0).", "The remaining notes are on the crystal's structure and ground state.", "The crystal's relaxation began in space group C2/m with 11 atoms in the primitive cell, and didn't keep that symmetry.", "Its Eu has a moment of about 6 μB, which marks it as trivalent, or nearly so. The real trivalent ion has no moment in its ground state, since its orbital moment, which is left out here, cancels its spin. r²SCAN+U also puts its one empty majority-spin 4f level at or just above the Fermi level, which closes any real gap or makes it far too narrow.", "The magnetic order is undecided, since the lowest states are too close to rank with confidence.", "The ground state's Fermi level lies less than 0.1 eV above a gap of about 0.4 eV, with 1 electron between them for every 11 atoms, and less than 0.1 eV below a gap of about 0.7 eV, with 1 hole between them for every 11 atoms. r²SCAN puts europium's filled 4f states too high, which often closes a gap, and then makes its magnetic order unreliable. In that functional the crystal's electrons nearly fill whole bands, so the real one may well be a semiconductor."]}, "run_times": {"this_property": ["Drawing of randomly displaced supercells: 3 s on 4 vCPUs (AMD EPYC).", "r²SCAN+U single point, 69 runs (spin-polarised): from 62 s (66 atoms, 16 k-points) to 50 min (88 atoms, 16 k-points) on 16 vCPUs, summing to 17 h.", "r²SCAN+U single point, 2 runs (110 atoms, spin-polarised): 15 min (16 k-points) and 24 min (24 k-points) on 32 vCPUs (Intel Xeon).", "r²SCAN+U single point, with its SCF unconverged, 2 runs (110 atoms, 12 k-points, spin-polarised): 90 min to 3.0 h each on 16 vCPUs (Intel Xeon).", "r²SCAN+U single point, with its SCF unconverged, 2 runs (110 atoms, 16 k-points, spin-polarised): 92 to 99 min each on 32 vCPUs.", "r²SCAN+U single point, 2 runs (110 atoms, 12 k-points, spin-polarised): 5.1 to 12 h each on 32 vCPUs (Intel Xeon).", "r²SCAN+U single point, out of memory (110 atoms, 16 k-points, spin-polarised): 14 s on 32 vCPUs (Intel Xeon).", "phono3py, harmonic phonons, after a fit of force constants to given forces (11 atoms, 891 q-points): 2.9 min on 16 vCPUs (AMD EPYC).", "phono3py, phonon Boltzmann transport by relaxation times with three-phonon scattering, after a fit of force constants to given forces (11 atoms, 891 q-points): 7.4 min on 16 vCPUs (AMD EPYC).", "Together these used 1017 vCPU-hours."]}}